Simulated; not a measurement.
{"formula": "MgMn(CO3)2", "space_group": "R-3", "property": "magnetic ground state among collinear orders", "method": {"name": "r²SCAN+U (U = 1.7 eV on Mn)", "program": "dft", "known_error": "On oxides and halides with a U in our tests, it told rightly whether a magnet has a net moment or is an antiferromagnet in 158 of 184, missed measured ordered moments by 0.3 μB on average, and gave an order to 10 of 11 that really have none. Its competing phases and elements may have used one too. Put on one zero, their energies agreed within 0.13 meV per atom in nine of ten, but about one magnetic run in fifty ended in another state."}, "notes": ["The moments are spins alone, and a site's is that within a sphere whose radius is about 0.4 of its atom's shortest bond.", "In our tests on oxides of divalent Mn or Ni, the gap in r²SCAN with a U was mostly too narrow, by up to 1.8 eV.", "The nearest spins form triangles, whose three spins can't all be opposed. So a non-collinear order, which this search leaves out, may be lower."], "caution": "Some of these results are doubtful; see the notes after them.", "values": {"magnetic_order": "antiferromagnetic", "kind_of_order_is_decided_in_this_method": true, "net_moment_μB_per_formula_unit": 0.0, "site_moments_μB": {"Mn": [4.32, -4.32]}, "list_of_orders": [{"order": "the ground state's order (spins opposed in 2/3 of the Mn–Mn pairs at 4.71 Å and 1/3 at 5.77 Å)", "energy_meV_per_magnetic_atom": -0.6}, {"order": "spins opposed in 2/3 of the Mn–Mn pairs at 4.71 Å and 2/3 at 5.77 Å", "energy_meV_per_magnetic_atom": -0.6}, {"order": "spins opposed in none of the Mn–Mn pairs at 4.71 Å and all at 5.77 Å", "energy_meV_per_magnetic_atom": 0.0}, {"order": "parallel spins", "energy_meV_per_magnetic_atom": 0}]}, "structure": {"cell": {"a": 4.71, "c": 15.28}, "sites": [["Mg", "3a", 0, 0, 0], ["Mn", "3b", 0, 0, 0.5], ["C", "6c", 0, 0, 0.2529], ["O", "18f", 0.0135, 0.2793, 0.7474]], "relaxed_in": "r²SCAN+U (U = 1.7 eV on Mn)", "starting_structure": "a calculated one from the Materials Project"}, "ground_state": {"method": "r²SCAN+U", "program": "dft", "energy_above_hull_meV_per_atom": 0}, "notes_on_the_results": {"notes": ["By their coarse meshes of k-points, the list's energies can be several meV off.", "The lowest orders that were compared lie within 1 meV per magnetic atom of each other, so in this method the crystal would order only below about 10 K, if at all, unless other pairs of spins couple more strongly.", "Spins are opposed in 2/3 of the Mn–Mn pairs at 4.71 Å and in 1/3 at 5.77 Å. The spins form alternating (101) layers, 3.9 Å apart.", "This is the lowest state found from four collinear starts. The list's distances and energies, per Mn, are from rougher runs with fewer k-points, on the structure relaxed from parallel spins. With the full k-points, and relaxed only where that promised a gain, this state lies 0.6 meV per Mn below parallel spins. Relaxing this order promised next to no gain, so its structure is the one to which the parallel start relaxed."]}}